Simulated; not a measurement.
{"formula": "Na2UBr6", "space_group": "P-3m1", "property": "Bader charges", "method": {"name": "r²SCAN+U (U = 1 eV on uranium), with Bader's analysis of the density", "program": "our DFT code", "known_error": "In our tests on over 100 crystals, our DFT code's and VASP's mean charges of an element differed by 0.01 e in the median, and by about 0.3 e at most, in perchlorates, where our DFT code's match a calculation with all the electrons."}, "notes": ["A Bader charge is not an oxidation state: in a salt it's usually smaller, and in an alloy it also counts how the atoms share the space.", "Our own script averages the atoms' charges, and gives any maximum of the density on a bond between two like atoms of a non-metal or metalloid to those atoms.", "The values leave out spin–orbit coupling.", "The remaining notes are on the crystal's structure and ground state.", "A real form can lie above another if it is made at high pressure or temperature. DFT can also misrank two forms, as r²SCAN puts rutile above anatase, and hcp Co above bcc.", "The ground state's moments on uranium are the spins alone, without the orbital moments that spin–orbit coupling brings. The real moments on uranium, and their order, may be quite different, or they may vanish.", "In our tests on UO₂, CeO₂ and CeF₃, the gap in r²SCAN+U was about 1 to 3 eV too narrow (against the measured gaps in Chen and Kaltsoyannis, J. Phys. Chem. C 126, 11426, 2022; Lukens et al., Chemical Science, 2023; and Itoh et al., Journal of Luminescence, 2009).", "With spin–orbit coupling a gap in r²SCAN+U is usually too narrow, so it needn't be nearer the real one than the gap without.", "r²SCAN+U can choose the wrong magnetic order, or give one to a crystal that really has none."], "caution": "The crystal's structure or ground state is in some doubt; see the notes after the results.", "structure": {"cell": {"a": 12.527, "c": 6.575}, "sites": [["Na", "6g", 0.3378, 0, 0], ["U", "1a", 0, 0, 0], ["U", "2d", "1/3", "2/3", 0.4994], ["Br", "6i", 0.1067, 0.8933, 0.239], ["Br", "6i", 0.2272, 0.7728, 0.7395], ["Br", "6i", 0.4393, 0.5607, 0.2559]], "relaxed_in": "r²SCAN+U (U = 1 eV on uranium)", "starting_structure": "a measured one from the Crystallography Open Database"}, "values": {"mean_charges_e": {"Na": 0.88, "U": 2.28, "Br": -0.67}, "mean_basin_volumes_Å3": {"Na": 9.8, "U": 20.3, "Br": 42.3}}, "ground_state": {"method": "r²SCAN+U", "program": "our DFT code", "energy_above_hull_meV_per_atom": 10, "magnetic_order": "ferromagnetic", "kind_of_order_is_decided_in_this_method": false}, "notes_on_the_results": {"notes": ["The remaining notes are on the crystal's structure and ground state.", "The crystal lies 10 meV per atom above another structure of this formula, one built by analogy with a form of Li₂UBr₆, in space group P-31m.", "The magnetic order is undecided, since the lowest states are too close to rank with confidence.", "An order of the f orbitals shifts atoms by up to 0.02 Å, which is averaged out in the structure that is given."]}, "run_times": {"this_property": ["Our DFT code, r²SCAN+U single point with Bader charges (27 atoms, 48 k-points, spin-polarised): 1.7 min on 16 vCPUs (AMD EPYC)."]}}